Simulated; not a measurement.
{"formula": "KBeSbSe3", "space_group": "P2_1/m", "property": "orbital make-up of the electronic states", "method": {"name": "r²SCAN+rVV10, with Löwdin's projections of the states", "program": "our DFT code", "known_error": "In our tests on 61 crystals, our DFT code and VASP agreed within 0.05 eV on a centre and 1 point on a share nine times in ten, but another choice of orbitals often changes a share by 10 to 60% of itself, and typically moves a centre by 0.1 eV, or by 0.3 for an early metal's d and 0.7 for a metal's p."}, "notes": ["Our DFT code projects the states on free atoms' orbitals, made orthogonal by Löwdin's method, and our own script averages over energy, so counts and shares are approximate.", "A shell's centre is the mean energy of the middle 80% of its filled states, over all its element's atoms, and its marks are the means around their 10% and 90% points. Its count includes its share of the bonds, so a formally empty shell has one too.", "Energies are from the valence-band top, and states are counted down to −17 eV. A shell may have gaps between its marks, so its centre is a mean and needn't be a level. Weight in a distant band can pull a mark far out, and the centre too.", "The shares of the highest filled and the lowest empty state are means over any states that are degenerate with them. Those within 0.3 eV can differ, since a flatter band nearby can outweigh that state.", "The rest of the states lies in shells that aren't named, such as most elements' outer s, or in no orbital, as between the atoms. Most metals' empty p shells aren't projected on, so their neighbours' counts and shares take in part of that weight.", "These states are calculated without spin–orbit coupling, which would split Sb 5p and Se 4p.", "The remaining notes are on the crystal's structure and ground state.", "The gap in r²SCAN+rVV10 is typically 20 to 30% too narrow, by our tests."], "structure": {"cell": {"a": 9.192, "b": 3.942, "c": 9.462, "beta": 102.59}, "sites": [["K", "2e", 0.2127, 0.25, 0.1624], ["Be", "2e", 0.5926, 0.25, 0.0791], ["Sb", "2e", 0.1484, 0.25, 0.651], ["Se", "2e", 0.4985, 0.25, 0.839], ["Se", "2e", 0.8444, 0.25, 0.1364], ["Se", "2e", 0.8593, 0.25, 0.5823]], "relaxed_in": "r²SCAN+rVV10", "starting_structure": "a calculated one from the Alexandria database"}, "values": {"filled_shells": {"K 3p": {"electrons_per_atom": 6.0, "centre_eV": -13.75, "lower_mark_eV": -13.9, "upper_mark_eV": -13.4}, "Sb 5s": {"electrons_per_atom": 1.9, "centre_eV": -7.98, "lower_mark_eV": -12.4, "upper_mark_eV": -0.7}, "Sb 5p": {"electrons_per_atom": 2.4, "centre_eV": null, "lower_mark_eV": null, "upper_mark_eV": -1.8}, "Se 4p": {"electrons_per_atom": 4.6, "centre_eV": -2.37, "lower_mark_eV": -4.8, "upper_mark_eV": -0.7}}, "shares_within_0.3_eV_of_the_valence_band_top_percent": {"Se 4p": 76, "Sb 5s": 15, "Sb 5p": 5, "the rest": 5}, "shares_within_0.3_eV_of_the_conduction_band_bottom_percent": {"Sb 5p": 49, "Se 4p": 23, "Sb 5s": 3, "the rest": 25}, "shares_of_the_highest_filled_state_percent": {"Se 4p": 79, "Sb 5s": 15, "Sb 5p": 2, "the rest": 4}, "shares_of_the_lowest_empty_state_percent": {"Sb 5p": 47, "Se 4p": 22, "Sb 5s": 4, "the rest": 27}}, "ground_state": {"method": "r²SCAN+rVV10", "program": "our DFT code", "energy_above_hull_meV_per_atom": 60, "magnetic_order": "none"}, "notes_on_the_results": {"notes": ["Part of Sb 5p lies far down, among the s bands, which pull its lower mark down to −10.7 eV, and can pull its centre too, which comes out at −4.02 eV, so neither is given as a value.", "The highest energy at which K 3p holds most of the states is −13.49 eV, with no empty range between that and the next filled states."]}, "run_times": {"this_property": ["Our DFT code, r²SCAN+rVV10 single point with density of states (12 atoms, 63 k-points, 588-point k-mesh for the density of states): 44 s on 16 vCPUs (Intel Xeon)."]}}